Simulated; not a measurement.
{"formula": "Sc4O4Se3", "space_group": "Amm2", "property": "effective masses", "method": {"name": "r²SCAN without spin–orbit coupling or phonons, as the bare bands' conductivity masses, averaged over each edge's carriers at 300 K", "program": "The DFT code and BoltzTraP2 26.3.1", "known_error": "In our tests against HSE06 with spin–orbit coupling, r²SCAN's mean masses were 8% off for the electrons of 12 semiconductors and 13% off for the holes of nine, which were mostly too light."}, "notes": ["A carrier's mass is the harmonic mean over directions.", "The distance to the next band is the least at one k-point, among the states within 0.1 eV of the edge.", "Coordinates of k are in the reciprocal axes of the conventional cell."], "caution": "Some of these results are doubtful; see the notes after them.", "structure": {"cell": {"a": 8.048, "b": 3.58, "c": 11.667}, "sites": [["Sc", "2a", 0, 0, 0.0093], ["Sc", "2b", 0.5, 0, 0], ["Sc", "4c", 0.2411, 0, 0.3462], ["O", "2a", 0, 0, 0.4236], ["O", "2b", 0.5, 0, 0.4063], ["O", "4c", 0.246, 0, 0.9388], ["Se", "2a", 0, 0, 0.6968], ["Se", "4c", 0.3492, 0, 0.6712]], "relaxed_in": "r²SCAN", "starting_structure": "a calculated one, made by putting other elements into a structure from the Materials Project or the Crystallography Open Database and relaxing it with the learned potential PET-OMat"}, "values": {"electron_mass_mₑ": 0.19, "electron_masses_by_direction_mₑ": {"along a": 0.065, "along b": 2.7, "along c": 12}, "electron_density_of_states_mass_mₑ": 1.2, "effective_density_of_conduction_states_at_300_K_per_cm3": 3.4e+19, "conduction_bottom_at": "zone-boundary point k = (0.5, 0, 1)", "distance_to_the_next_conduction_band_eV": 0.84, "hole_mass_mₑ": 0.46, "hole_masses_by_direction_mₑ": {"along b": 0.28, "along a": 0.41, "along c": 1.7}, "hole_density_of_states_mass_mₑ": 0.69, "effective_density_of_valence_states_at_300_K_per_cm3": 1.4e+19, "valence_top_at": "zone-boundary point k = (0.5, 0, 0)", "distance_to_the_next_valence_band_eV": 0.44}, "ground_state": {"method": "r²SCAN", "program": "dft", "energy_above_hull_meV_per_atom": 49, "magnetic_order": "none"}, "notes_on_the_results": {"notes": ["HSE06 puts the valence top at zone-boundary point k = (0.5, 0.5, 0.5), so the holes' masses may differ from these.", "The remaining notes are on the crystal's structure and ground state.", "At its size, the gap in r²SCAN is typically 20 to 40% too narrow, by our tests, and can be under half the real one."]}, "run_times": {"this_property": ["r²SCAN single point with band energies (11 atoms, 144 k-points, bands at 68 k-points): 31 s on 4 vCPUs (AMD EPYC).", "r²SCAN single point with band energies, 5 runs (11 atoms, 144 k-points): from 16 s (bands at 251 k-points) to 23 s (bands at 320 k-points) on 16 vCPUs (AMD EPYC), summing to 94 s.", "BoltzTraP2, band interpolation and Boltzmann transport (11 atoms, 2 bands, 735 irreducible k-points): 23 s on 4 vCPUs (AMD EPYC).", "Together these used 29 vCPU-minutes."]}}